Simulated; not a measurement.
{"formula": "CaY2Pd3Al3", "space_group": "Amm2", "property": "optical response and colour of a metal", "method": {"name": "r²SCAN", "program": "dft", "known_error": "In our tests on 21 metals, its reflectance near 633 nm missed the measured one by 4 percentage points in the median, but by 19 to 28 in copper, TiN and AuAl₂, and in an earlier test by 38 in VN."}, "notes": ["The spectrum is that of independent particles, without local fields or spin–orbit coupling. The free electrons' damping isn't calculated, but taken as 0.1 eV. The transitions between bands are smeared by 0.1 eV, and their lifetimes, which would smooth peaks and dips, are left out.", "A reflectance is a flat surface's at normal incidence, and the colour is that of its mirror reflection in daylight. They and ε are means over polarisations. The film is free-standing and has that mean ε, and the sunlight is AM1.5G. The sphere is far smaller than the wavelength, and a value for a range is a mean over photon energy. The dip is the lowest clear local minimum from 390 to 750 nm, and its place is only rough.", "The lowest plasmon is taken as the first energy at which ε₁ rises through zero with an ε₂ under 2, or under 5 if that zero is sharp. The strongest peak of energy loss can lie far higher. Over 8 eV ε₁ often grazes zero, so the plasmon can be many eV wide, and another zero could have counted. Its energy hasn't been tested against measurement."], "structure": {"cell": {"a": 4.03, "b": 12.396, "c": 7.197}, "sites": [["Ca", "2a", 0, 0, 0], ["Y", "4d", 0, 0.2085, 0.3766], ["Pd", "2a", 0, 0, 0.588], ["Pd", "4e", 0.5, 0.1687, 0.0884], ["Al", "2b", 0.5, 0, 0.3507], ["Al", "4e", 0.5, 0.1192, 0.7]], "relaxed_in": "r²SCAN", "starting_structure": "a calculated one, made by putting other elements into a structure from the Materials Project or the Crystallography Open Database and relaxing it with the learned potential PET-OMat"}, "values": {"unscreened_plasma_energy_of_free_electrons_eV": 4.01, "least_unscreened_plasma_energy_over_polarisations_eV": 3.11, "polarisation_of_plasmon_and_onset": "along a", "lowest_plasmon_eV": 13.28, "interband_onset_eV": null, "reflectance_percent": {"450 nm": 43, "550 nm": 45, "633 nm": 54, "650 nm": 55}, "permittivity_at_633_nm": {"ε1": -4.4, "ε2": 12}, "dip_in_reflectance": {"wavelength_nm": 460, "reflectance_percent": 42}, "interband_ε2": {"0.5 eV": 78, "0.75 eV": 49, "1 eV": 30, "1.25 eV": 21, "1.5 eV": 14, "2 eV": 11, "3 eV": 12, "5 eV": 5.8}, "plasmonic_quality_−ε1/ε2_at_633_nm": 0.38, "colour_CIELAB": {"L*": 74, "a*": 6, "b*": 4, "C*": 7}, "sunlight_absorbed_by_an_opaque_piece_percent": 39, "daylight_through_a_10_nm_film_percent": 39, "width_of_hyperbolic_range_eV": 0.0, "absorption_of_a_small_sphere_in_water_um2_per_um3": {"400 to 700 nm": 21, "700 to 1350 nm": 6.7}, "mean_interband_ε2_from_800_to_2500_nm": 34}, "ground_state": {"method": "r²SCAN", "program": "dft", "energy_above_hull_meV_per_atom": 37, "magnetic_order": "none"}, "notes_on_the_results": {"notes": ["The free electrons' plasma energy is 4.01 eV (5.3 along a, 3.1 along b and 3.2 along c). The plasmon is given for light polarised along a, where the crystal conducts best. That polarisation's ε₁ first rises through zero at 2.45 eV, but with an ε₂ of 8.9 that is too damped to count as a plasmon. The lowest zero that is sharp, or has little loss, is the plasmon at 13.28 eV.", "Up to 8 eV, the mean ε₂ of the transitions between bands has a local peak of 13 at 2.9 eV. For light polarised along a, the ε₂ of the transitions between bands is already over 1 at 0.3 eV, the lowest energy that is looked at, so no onset is given. A clear window, in which it stays under 1 just above the plasmon, is looked for only where the plasmon lies under 5 eV.", "At 633 nm, depending on the polarisation, it reflects 52% along a, 51% along b and 60% along c, a contrast of 9 points.", "The absorption of a small sphere of it in water has no strong, clear peak between 0.5 and 5 eV, but rises to 82 μm² per μm³ by 5 eV. The sphere's plasmon needs ε₁ near −3.5 and a small ε₂.", "From 2.59 eV to 3.35 eV, ε₁ is negative for one polarisation and positive for another, and that is the widest of several such stretches. But to count as hyperbolic it has to be larger in size than ε₂ in both, and no such range is 0.05 eV wide. Within that stretch it comes nearest at 2.99 eV, where ε is 2.2 + 13i along a, −2.2 + 12i along b and −2.0 + 12i along c."]}, "run_times": {"this_property": ["r²SCAN single point with independent-particle optics (9 atoms, 324 k-points, 132 bands, k·p interpolation between the k-points): 3.1 min on 4 vCPUs (AMD EPYC)."]}}